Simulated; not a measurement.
{"formula": "RuSi", "space_group": "Pm-3m", "property": "phonon spectrum", "method": {"name": "harmonic phonons by finite displacements in r²SCAN", "program": "The DFT code for the forces and phonopy 4.13 for the interpolation, with our own scripts for the force constants and sums", "known_error": "In our tests on crystals that r²SCAN makes metals without moments, the entropy at 298 K was typically 2% from the measured one and at worst 13% too low (13 crystals), the highest optical frequency at Γ, without any longitudinal shift, typically 4% and at worst 14% (14), and the zone's boundary wasn't tested."}, "notes": ["The force constants are from frozen waves at 10 distinct wavevectors, on a superlattice that is at least 11 Å across.", "The electrons are smeared by 0.15 eV, which weakens any anomaly that comes from the Fermi surface.", "The sums over the modes are given whether or not the crystal survives to each temperature, and leave out anharmonicity, thermal expansion and the electrons' part.", "The k-points can move a metal's low modes far: in our tests a denser mesh raised one by half in one metal, and made a large imaginary one real in another.", "An instability that the Fermi surface causes between the calculated wavevectors could be missed, as could a weak one to a uniform strain.", "The Debye temperature is that of a Debye spectrum with the same mean frequency, and can lie far from the usual one, which rests on the sound waves.", "The dispersion's lines are in the reciprocal axes of the conventional cell, and run from Γ up to the wave that doubles the primitive cell. A point with * is interpolated, which is least sure for the lowest branches, and can make a real mode imaginary.", "The remaining notes are on the crystal's structure and ground state.", "A real form can lie above another if it is made at high pressure or temperature. DFT can also misrank two forms, as r²SCAN puts rutile above anatase, and hcp Co above bcc."], "values": {"has_imaginary_modes": false, "highest_frequency_cm-1": 489, "optical_frequencies_at_gamma_cm-1": [233, 233, 233], "frequencies_at_zone_boundary_cm-1": {"X": [121, 121, 271, 292, 292, 489], "M": [139, 221, 221, 225, 320, 320], "R": [257, 257, 257, 323, 323, 323]}, "dispersion_cm-1": {"(ζ, 0, 0)": {"ζ = 0": [0, 0, 0, 233, 233, 233], "ζ = 1/8*": [50, 50, 113, 246, 246, 315], "ζ = 1/4": [88, 88, 197, 271, 271, 430], "ζ = 3/8*": [112, 112, 250, 288, 288, 482], "ζ = 1/2": [121, 121, 271, 292, 292, 489]}, "(ζ, ζ, 0)": {"ζ = 0": [0, 0, 0, 233, 233, 233], "ζ = 1/8*": [65, 102, 130, 253, 275, 340], "ζ = 1/4": [101, 170, 221, 261, 289, 396], "ζ = 3/8*": [128, 211, 242, 258, 302, 340], "ζ = 1/2": [139, 221, 221, 225, 320, 320]}, "(ζ, ζ, ζ)": {"ζ = 0": [0, 0, 0, 233, 233, 233], "ζ = 1/8*": [109, 109, 142, 276, 276, 350], "ζ = 1/4": [187, 187, 228, 292, 292, 338], "ζ = 3/8*": [237, 237, 245, 301, 314, 314], "ζ = 1/2": [257, 257, 257, 323, 323, 323]}}, "density_of_states": {"bin_width_cm-1": 25, "percent_of_modes": [0, 0, 1, 2, 5, 6, 5, 5, 9, 17, 9, 16, 13, 3, 3, 3, 2, 1, 1, 0]}, "mean_frequency_cm-1": 251, "mean_frequency_by_element_cm-1": {"Ru": 201, "Si": 301}, "debye_temperature_of_the_mean_frequency_K": 482, "widest_gap_cm-1": 0, "zero_point_energy_meV_per_atom": 46.7, "vibrational_free_energy_meV_per_atom": {"50 K": 47, "100 K": 45, "200 K": 35, "298 K": 15, "600 K": -85, "1000 K": -277}, "vibrational_entropy_J_per_K_mol_atoms": {"50 K": 0.8, "100 K": 4.8, "200 K": 15.0, "298 K": 23.2, "600 K": 39.5, "1000 K": 52.0}, "isochoric_heat_capacity_J_per_K_mol_atoms": {"50 K": 2.4, "100 K": 10.0, "200 K": 18.9, "298 K": 21.9, "600 K": 24.1, "1000 K": 24.6}, "isochoric_specific_heat_at_298_K_J_per_g_K": 0.339, "mean_on_site_force_constant_N_per_m": {"Ru": 264, "Si": 156}, "rms_displacement_along_one_axis_at_298_K_Å": {"Ru": 0.053, "Si": 0.063}, "rms_displacement_along_one_axis_at_0_K_Å": {"Ru": 0.031, "Si": 0.046}}, "structure": {"cell": {"a": 2.913}, "sites": [["Ru", "1a", 0, 0, 0], ["Si", "1b", 0.5, 0.5, 0.5]], "relaxed_in": "r²SCAN", "starting_structure": "a calculated one from the Materials Project"}, "ground_state": {"method": "r²SCAN", "program": "dft", "energy_above_hull_meV_per_atom": 10, "magnetic_order": "none"}, "notes_on_the_results": {"notes": ["The zone's boundary is listed only where a wave doubles the cell. The softest mode there has 100% of its kinetic energy on Ru, and moves the atoms mostly across the wavevector. Ru moves furthest.", "The spectrum has no gap wider than 6 cm⁻¹.", "The remaining notes are on the crystal's structure and ground state.", "The crystal lies 10 meV per atom above another structure of this formula, one from the Materials Project in space group P2_13."]}, "run_times": {"this_property": ["r²SCAN single point (2 atoms, 24×24×24 k-mesh): 8 s on 4 vCPUs (AMD EPYC).", "r²SCAN single point, 11 runs: from 18 s (4 atoms, 6,912 k-points) to 55 s (8 atoms, 3,456 k-points) on 16 vCPUs (AMD EPYC), summing to 6.8 min.", "phonopy, phonon spectrum and thermal properties from given force constants (2 atoms): 2 s on 4 vCPUs (AMD EPYC).", "phonopy, phonon density of states from given force constants (2 atoms): 2 s on 4 vCPUs (AMD EPYC).", "phonopy, phonon dispersion from given force constants (2 atoms): 2 s on 4 vCPUs (AMD EPYC).", "Together these used 1.8 vCPU-hours."]}}